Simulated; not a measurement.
{"formula": "Ca2Fe2O7", "space_group": "Imma", "property": "orbital make-up of the electronic states", "method": {"name": "r²SCAN+U (U = 2.5 eV on Fe), with Löwdin's projections of the states", "program": "our DFT code", "known_error": "In our tests on eleven compounds of Cr to Ni, VASP's U, which acts on other orbitals than our DFT code's, gave the d states 1 to 9 points more of the valence edge, in one made the lowest empty state another band's, and moved the d states' centre up by up to 0.4 eV and the anion's p down by up to 0.6 in the five where those were compared, while another choice of orbitals often changes a share by 10 to 60% of itself."}, "notes": ["Our DFT code projects the states on free atoms' orbitals, made orthogonal by Löwdin's method, and our own script averages over energy, so counts and shares are approximate.", "A shell's centre is the mean energy of the middle 80% of its filled states, over all its element's atoms, and its marks are the means around their 10% and 90% points. Its count includes its share of the bonds, so a formally empty shell has one too.", "What a shell has below the lowest energy that is counted, as in the 2s bands of N, O and F, is left out, so its count can be short.", "Energies are from the Fermi level, and states are counted down to −12 eV. A shell may have gaps between its marks, so its centre is a mean and needn't be a level. Weight in a distant band can pull a mark far out, and the centre too.", "The U lowers the filled states of the shell that it acts on and raises the empty ones, so these figures depend on its size.", "Densities of states are of both spins, and are converged to about 5%, except beside narrow peaks and in dips. Those at the Fermi level are averaged over about 0.1 eV, so beside a steep edge they take in its tail.", "The rest of the states lies in shells that aren't named, such as most elements' outer s, or in no orbital, as between the atoms. Most metals' empty p shells aren't projected on, so their neighbours' counts and shares take in part of that weight.", "The empty d shell of Ca is projected on for the shares, and not for the counts.", "The d shell of Ca is wide enough to take in part of the neighbours' states, so its weight at the Fermi level can be too high.", "The remaining notes are on the crystal's structure and ground state.", "r²SCAN+U can choose the wrong magnetic order, or give one to a crystal that really has none."], "caution": "The crystal's structure or ground state is in some doubt; see the notes after the results.", "structure": {"cell": {"a": 6.95, "b": 9.746, "c": 7.17}, "sites": [["Ca", "4a", 0, 0, 0], ["Ca", "4c", 0.25, 0.25, 0.25], ["Fe", "4b", 0, 0, 0.5], ["Fe", "4d", 0.25, 0.25, 0.75], ["O", "4e", 0, 0.25, 0.8482], ["O", "8h", 0, 0.091, 0.2796], ["O", "16j", 0.2032, 0.1192, 0.5666]], "relaxed_in": "r²SCAN+U (U = 2.5 eV on Fe)", "starting_structure": "a guess, made by putting other elements into another crystal's structure, and relaxing or resizing it with learned potentials"}, "values": {"filled_shells": {"Fe 3d": {"electrons_per_atom": 5.6, "centre_eV": -5.57, "lower_mark_eV": -7.1, "upper_mark_eV": -2.2}, "O 2p": {"electrons_per_atom": 5.0, "centre_eV": -2.41, "lower_mark_eV": -5.5, "upper_mark_eV": -0.6}}, "states_at_the_fermi_level_per_eV_per_atom": 0.17, "mean_states_per_eV_per_atom_in_ranges_from_the_fermi_level": {"−1.5 to 0 eV": 0.79, "−0.3 to 0 eV": 0.43, "0 to 0.3 eV": 0.079, "0 to 1.5 eV": 0.17}, "shares_at_the_fermi_level_percent": {"O 2p": 89, "Fe 3d": 8, "Ca 3d": 2, "the rest": 2}, "states_at_the_fermi_level_per_eV_per_atom_of_its_element": {"Ca 3d": 0.014, "Fe 3d": 0.071, "O 2p": 0.23}}, "ground_state": {"method": "r²SCAN+U", "program": "our DFT code", "energy_above_hull_meV_per_atom": 135, "magnetic_order": "antiferromagnetic", "kind_of_order_is_decided_in_this_method": false}, "notes_on_the_results": {"notes": ["Within 1.5 eV of the Fermi level the density of states, per eV and atom and averaged over about 0.1 eV, is highest (1.07) at −1.10 eV. It stays above half of that from −2.38 to −0.23 eV, which reaches beyond those 1.5 eV. Within 1.5 eV of the Fermi level it is lowest (0.068) at +0.20 eV.", "The remaining notes are on the crystal's structure and ground state.", "The magnetic order is undecided, since the lowest states are too close to rank with confidence.", "In its magnetic order, a distortion shifts atoms by up to 0.02 Å, which is averaged out in the structure that is given.", "The electrons with a U may settle in several states, and this is the lowest that a search found in this cell.", "The crystal comes out as a metal with its U, which suits insulators: a U favours moments, and an order of charges or orbitals that would open a gap can be missed."]}, "run_times": {"this_property": ["Our DFT code, r²SCAN+U single point with density of states, 2 runs (22 atoms, 252 k-points, 12×12×12 k-mesh for the density of states, spin-polarised): 5.6 to 6.7 min each on 16 vCPUs (AMD EPYC).", "Of these, the runs added for the analysis of the shells (methods run: r²SCAN+U) used 89 vCPU-minutes.", "Of these, the runs added for the analysis of the Fermi level (methods run: r²SCAN+U) used 1.8 vCPU-hours.", "A calculation may also rest on runs that weren't added for it."]}}